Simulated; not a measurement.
{"formula": "Ti5TaPt2", "space_group": "P-4m2", "property": "Bader charges", "method": {"name": "r²SCAN, with Bader's analysis of the density", "program": "our DFT code", "known_error": "In our tests on over 100 crystals, our DFT code's and VASP's mean charges of an element differed by 0.01 e in the median, and by about 0.3 e at most, in perchlorates, where our DFT code's match a calculation with all the electrons."}, "notes": ["Sites are numbered by element in the order of the structure's list, and are given only where an element's atoms differ by 0.05 e or more.", "A Bader charge is not an oxidation state: in a salt it's usually smaller, and in an alloy it also counts how the atoms share the space.", "Our own script averages the atoms' charges, and gives any maximum of the density on a bond between two like atoms of a non-metal or metalloid to those atoms.", "Electrons between the atoms, as in an electride, count as an atom's unless the density has a maximum there.", "The values leave out spin–orbit coupling."], "caution": "The crystal's structure or ground state is in some doubt; see the notes after the results.", "values": {"mean_charges_e": {"Ti": 1.02, "Ta": 0.22, "Pt": -2.66}, "charges_of_unlike_sites_e": {"Ti1": 1.12, "Ti2": 1.0}, "mean_basin_volumes_Å3": {"Ti": 11.5, "Ta": 18.1, "Pt": 26.7}}, "structure": {"cell": {"a": 5.062, "c": 5.031}, "sites": [["Ti", "1a", 0, 0, 0], ["Ti", "4k", 0.2495, 0.5, 0.2464], ["Ta", "1d", 0, 0, 0.5], ["Pt", "2g", 0, 0.5, 0.7479]], "relaxed_in": "r²SCAN", "starting_structure": "a calculated one from the Open Quantum Materials Database"}, "ground_state": {"method": "r²SCAN", "program": "our DFT code", "energy_above_hull_meV_per_atom": 0, "magnetic_order": "antiferromagnetic"}, "notes_on_the_results": {"notes": ["The remaining notes are on the crystal's structure and ground state.", "DFT often gives a metal weak moments that the real one lacks, so this one's may not be real."]}, "run_times": {"this_property": ["Our DFT code, r²SCAN single point with Bader charges, 2 runs (8 atoms, 686 k-points, spin-polarised): 79 to 91 s each on 16 vCPUs (AMD EPYC)."]}}